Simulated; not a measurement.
{"formula": "RbKRhF6", "space_group": "P3m1", "property": "magnetic ordering temperature, exchange couplings and magnons", "method": {"name": "r²SCAN fit to collinear orders' energies, with a classical Monte Carlo", "program": "The DFT code and UppASD 6.0.2", "known_error": "On insulators in our tests, it came within a quarter of the measured ordering temperature for 8 of 17, and was mostly too high."}, "notes": ["The couplings are from the energies of collinear orders, with the relaxed crystal held. 14 runs were made, in cells of up to 36 atoms. The k-meshes have 36 to 75 points.", "The magnons are from linear spin-wave theory without anisotropy.", "The Curie–Weiss temperature is much rougher than an ordering temperature, and can have the wrong sign where couplings compete.", "A coupling's neighbours are the number of such pairs that an atom of its first site has, on average.", "With the same couplings, quantum spins S would have mean-field and Curie–Weiss temperatures (S + 1)/S times as large as these classical ones.", "The remaining notes are on the crystal's structure and ground state.", "r²SCAN can choose the wrong magnetic order, or give one to a crystal that really has none."], "caution": "The crystal's structure or ground state is in some doubt; see the notes after the results.", "structure": {"cell": {"a": 5.824, "c": 4.701}, "sites": [["Rb", "1a", 0, 0, 0], ["K", "1b", "1/3", "2/3", 0.4254], ["Rh", "1c", "2/3", "1/3", 0.7118], ["F", "3d", 0.5071, 0.4929, 0.9359], ["F", "3d", 0.8246, 0.1754, 0.4844]], "relaxed_in": "r²SCAN", "starting_structure": "a calculated one from the Alexandria database"}, "values": {"neel_temperature_K": 3.9, "mean_field_temperature_K": 9.0, "curie_weiss_temperature_K": -7.0, "model_keeps_the_order": true, "magnon_bandwidth_meV": 4.9, "fastest_magnon_speed_km_per_s": 2.9, "slowest_magnon_speed_km_per_s": 0.92, "mean_spins_with_what_they_induce_μB": {"Rh": 1.0}, "chief_couplings": [{"pair": "Rh–Rh", "distance_Å": 4.7, "neighbours": 2, "spins": "opposed", "J_meV": -1.04}, {"pair": "Rh–Rh", "distance_Å": 5.82, "neighbours": 6, "spins": "parallel", "J_meV": 0.04}, {"pair": "Rh–Rh", "distance_Å": 9.4, "neighbours": 2, "spins": "parallel", "J_meV": 0.0}]}, "ground_state": {"method": "r²SCAN", "program": "dft", "energy_above_hull_meV_per_atom": 4, "magnetic_order": "antiferromagnetic"}, "notes_on_the_results": {"notes": ["They are fitted to E = −Σ J e·e over pairs of unit vectors, so a positive J favours parallel spins. There are 4 couplings, out to 9.4 Å, which take in those of longer bonds. Of the couplings, 1 is too small to tell from none, and taken as none. The fit misses the energies by 0.00 meV per spin, where those energies span 2.2 meV per spin.", "All of one atom's couplings add up to: Rh +2.33 meV. In such a sum each counts as positive where it favours this order. In the model, parallel spins lie 2.1 meV per spin above this order, with the structure held.", "In the model this order is stable against every small turn, so no spiral, canting or other order lies lower.", "The remaining notes are on the crystal's structure and ground state.", "Without a U, the gap in r²SCAN of a compound with moments on an open d shell can be several times too narrow.", "The ground state leaves out spin–orbit coupling, which is strong on Rh, and can change or remove the moments, and with them the order and any gap."]}, "run_times": {"this_property": ["r²SCAN single point, 2 runs (18 atoms, 75 k-points, spin-polarised): 28 to 29 s each on 4 vCPUs (Intel Xeon).", "r²SCAN single point, 12 runs (spin-polarised): from 11 s (18 atoms, 72 k-points) to 64 s (36 atoms, 45 k-points) on 16 vCPUs (Intel Xeon), summing to 6.2 min.", "UppASD, classical Heisenberg Monte Carlo temperature scan with the model's ground state and spin waves (2 spins and 10 couplings per cell, supercells of some thousands of spins): 18 s on 16 vCPUs (AMD EPYC).", "Together these used 1.8 vCPU-hours."]}}